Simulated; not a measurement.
{"formula": "CaAlSiO4(OH)", "space_group": "P2_12_12_1", "property": "Raman spectrum", "method": {"name": "harmonic modes at Γ, from force constants, Born charges and Raman tensors by perturbation theory in r²SCAN, with Placzek's formula for a powder's areas at 532 nm and 300 K, off resonance", "program": "The DFT code, with our own scripts for the modes, their symmetries and their areas", "known_error": "In our tests on 40 insulators, half of 110 measured Raman lines were met within 1.4%, and nine in ten within 7%; the line of largest area was the one that is measured strongest in 8 of 10 crystals (whose spectra we took from memory), and no efficiency was set against a measured one."}, "notes": ["Strongest means of largest area. Widths aren't calculated, and a narrow line may stand taller.", "Only a few kinds of bond are examined in naming a mode's motion, so it may also stretch others.", "Stability away from Γ wasn't calculated.", "The remaining notes are on the crystal's structure and ground state.", "The gap in r²SCAN is typically 20 to 30% too narrow, by our tests."], "structure": {"cell": {"a": 5.68, "b": 7.048, "c": 8.529}, "sites": [["Ca", "4a", 0.0297, 0.1376, 0.3361], ["Al", "4a", 0.243, 0.2612, 0.9951], ["H", "4a", 0.0189, 0.9777, 0.0081], ["Si", "4a", 0.0124, 0.6192, 0.8099], ["O", "4a", 0.0046, 0.1039, 0.0652], ["O", "4a", 0.0101, 0.9286, 0.5715], ["O", "4a", 0.0726, 0.7878, 0.9316], ["O", "4a", 0.2322, 0.1475, 0.79], ["O", "4a", 0.2417, 0.6122, 0.6924]], "relaxed_in": "r²SCAN", "starting_structure": "a measured one from the Crystallography Open Database"}, "values": {"lines_allowed_by_symmetry": 105, "strongest_line_cm-1": 2694, "strongest_line_percent_of_area": 32, "strongest_line_efficiency_1e-9_per_cm_per_sr": 41, "total_efficiency_1e-9_per_cm_per_sr": 130, "lines": [{"frequency_cm-1": 142, "symmetry": "A", "area_percent_of_strongest": "<1", "kinetic_energy_and_motion": "O 39%, Ca 38%, Si 20%"}, {"frequency_cm-1": 153, "symmetry": "B1", "area_percent_of_strongest": "<1", "kinetic_energy_and_motion": "Ca 51%, O 31%"}, {"frequency_cm-1": 171, "symmetry": "B1", "area_percent_of_strongest": "<1", "kinetic_energy_and_motion": "Ca 56%, O 24%"}, {"frequency_cm-1": 173, "symmetry": "B2", "area_percent_of_strongest": "<1", "kinetic_energy_and_motion": "Ca 51%, O 30%"}, {"frequency_cm-1": 173, "symmetry": "A", "area_percent_of_strongest": 2, "kinetic_energy_and_motion": "Ca 67%, Al 21%"}, {"frequency_cm-1": 176, "symmetry": "A", "area_percent_of_strongest": 5, "kinetic_energy_and_motion": "O 69%, Ca 15%"}, {"frequency_cm-1": 187, "symmetry": "B3", "area_percent_of_strongest": "<1", "kinetic_energy_and_motion": "O 38%, Al 29%, Ca 25%"}, {"frequency_cm-1": 194, "symmetry": "A", "area_percent_of_strongest": "<1", "kinetic_energy_and_motion": "O 48%, Al 37%"}, {"frequency_cm-1": 196, "symmetry": "B3", "area_percent_of_strongest": "<1", "kinetic_energy_and_motion": "O 48%, Ca 33%"}, {"frequency_cm-1": 198, "symmetry": "B2", "area_percent_of_strongest": 1, "kinetic_energy_and_motion": "Ca 91%"}, {"frequency_cm-1": 213, "symmetry": "A", "area_percent_of_strongest": "<1", "kinetic_energy_and_motion": "Ca 59%, O 26%"}, {"frequency_cm-1": 219, "symmetry": "A", "area_percent_of_strongest": 1, "kinetic_energy_and_motion": "O 38%, Ca 27%, Al 22%"}, {"frequency_cm-1": 219, "symmetry": "B3", "area_percent_of_strongest": "<1", "kinetic_energy_and_motion": "O 60%, Ca 19%"}, {"frequency_cm-1": 223, "symmetry": "B2", "area_percent_of_strongest": "<1", "kinetic_energy_and_motion": "Ca 69%, O 17%"}, {"frequency_cm-1": 234, "symmetry": "B3", "area_percent_of_strongest": "<1", "kinetic_energy_and_motion": "Al 54%, O 28%"}, {"frequency_cm-1": 245, "symmetry": "B3", "area_percent_of_strongest": "<1", "kinetic_energy_and_motion": "Ca 93%"}, {"frequency_cm-1": 248, "symmetry": "B1", "area_percent_of_strongest": "<1", "kinetic_energy_and_motion": "Ca 42%, O 33%"}, {"frequency_cm-1": 251, "symmetry": "B2", "area_percent_of_strongest": 1, "kinetic_energy_and_motion": "O 68%, Si 25%; shifts SiO₄ groups"}, {"frequency_cm-1": 270, "symmetry": "A", "area_percent_of_strongest": 1, "kinetic_energy_and_motion": "O 36%, Ca 27%, Al 21%"}, {"frequency_cm-1": 275, "symmetry": "B1", "area_percent_of_strongest": "<1", "kinetic_energy_and_motion": "O 49%, Ca 33%, Si 15%"}, {"frequency_cm-1": 282, "symmetry": "B1", "area_percent_of_strongest": "<1", "kinetic_energy_and_motion": "O 42%, Ca 29%"}, {"frequency_cm-1": 283, "symmetry": "B2", "area_percent_of_strongest": 1, "kinetic_energy_and_motion": "O 91%; turns SiO₄ groups"}, {"frequency_cm-1": 284, "symmetry": "B3", "area_percent_of_strongest": "<1", "kinetic_energy_and_motion": "O 38%, Ca 36%"}, {"frequency_cm-1": 287, "symmetry": "A", "area_percent_of_strongest": 1, "kinetic_energy_and_motion": "O 46%, Al 28%"}, {"frequency_cm-1": 288, "symmetry": "B1", "area_percent_of_strongest": "<1", "kinetic_energy_and_motion": "O 69%"}, {"frequency_cm-1": 301, "symmetry": "B3", "area_percent_of_strongest": 1, "kinetic_energy_and_motion": "O 66%, Ca 22%; turns SiO₄ groups"}, {"frequency_cm-1": 305, "symmetry": "B1", "area_percent_of_strongest": "<1", "kinetic_energy_and_motion": "O 68%, Ca 22%"}, {"frequency_cm-1": 312, "symmetry": "B2", "area_percent_of_strongest": "<1", "kinetic_energy_and_motion": "O 37%, Ca 27%, Si 20%"}, {"frequency_cm-1": 325, "symmetry": "B3", "area_percent_of_strongest": "<1", "kinetic_energy_and_motion": "Al 50%, O 36%"}, {"frequency_cm-1": 327, "symmetry": "B2", "area_percent_of_strongest": "<1", "kinetic_energy_and_motion": "O 68%, Al 17%"}, {"frequency_cm-1": 329, "symmetry": "A", "area_percent_of_strongest": 5, "kinetic_energy_and_motion": "O 51%, Ca 19%, Si 17%"}, {"frequency_cm-1": 330, "symmetry": "A", "area_percent_of_strongest": "<1", "kinetic_energy_and_motion": "O 50%, Al 45%"}, {"frequency_cm-1": 340, "symmetry": "B3", "area_percent_of_strongest": "<1", "kinetic_energy_and_motion": "O 61%, Ca 16%; shifts SiO₄ groups"}, {"frequency_cm-1": 343, "symmetry": "B2", "area_percent_of_strongest": "<1", "kinetic_energy_and_motion": "O 77%, Al 16%"}, {"frequency_cm-1": 345, "symmetry": "B1", "area_percent_of_strongest": "<1", "kinetic_energy_and_motion": "O 68%, Ca 16%"}, {"frequency_cm-1": 350, "symmetry": "B2", "area_percent_of_strongest": "<1", "kinetic_energy_and_motion": "O 84%; turns SiO₄ groups"}, {"frequency_cm-1": 356, "symmetry": "B3", "area_percent_of_strongest": "<1", "kinetic_energy_and_motion": "O 69%, Al 19%"}, {"frequency_cm-1": 359, "symmetry": "A", "area_percent_of_strongest": 2, "kinetic_energy_and_motion": "O 81%; turns SiO₄ groups"}, {"frequency_cm-1": 377, "symmetry": "B1", "area_percent_of_strongest": 3, "kinetic_energy_and_motion": "O 83%; bends SiO₄ groups"}, {"frequency_cm-1": 386, "symmetry": "B3", "area_percent_of_strongest": "<1", "kinetic_energy_and_motion": "O 83%; bends SiO₄ groups"}, {"frequency_cm-1": 387, "symmetry": "A", "area_percent_of_strongest": 3, "kinetic_energy_and_motion": "O 81%"}, {"frequency_cm-1": 399, "symmetry": "B1", "area_percent_of_strongest": 4, "kinetic_energy_and_motion": "O 94%"}, {"frequency_cm-1": 407, "symmetry": "A", "area_percent_of_strongest": 6, "kinetic_energy_and_motion": "O 80%"}, {"frequency_cm-1": 412, "symmetry": "B2", "area_percent_of_strongest": "<1", "kinetic_energy_and_motion": "O 67%"}, {"frequency_cm-1": 424, "symmetry": "B1", "area_percent_of_strongest": "<1", "kinetic_energy_and_motion": "O 64%, Al 27%"}, {"frequency_cm-1": 428, "symmetry": "B2", "area_percent_of_strongest": 1, "kinetic_energy_and_motion": "O 86%; bends SiO₄ groups"}, {"frequency_cm-1": 434, "symmetry": "A", "area_percent_of_strongest": 2, "kinetic_energy_and_motion": "O 88%; bends SiO₄ groups"}, {"frequency_cm-1": 440, "symmetry": "B3", "area_percent_of_strongest": "<1", "kinetic_energy_and_motion": "O 90%"}, {"frequency_cm-1": 441, "symmetry": "B1", "area_percent_of_strongest": "<1", "kinetic_energy_and_motion": "O 80%, Al 15%"}, {"frequency_cm-1": 444, "symmetry": "B2", "area_percent_of_strongest": "<1", "kinetic_energy_and_motion": "O 78%, Si 16%; bends SiO₄ groups"}, {"frequency_cm-1": 454, "symmetry": "B3", "area_percent_of_strongest": "<1", "kinetic_energy_and_motion": "O 82%, Al 17%; turns SiO₄ groups"}, {"frequency_cm-1": 466, "symmetry": "A", "area_percent_of_strongest": "<1", "kinetic_energy_and_motion": "O 80%"}, {"frequency_cm-1": 468, "symmetry": "B2", "area_percent_of_strongest": "<1", "kinetic_energy_and_motion": "O 61%, Al 20%"}, {"frequency_cm-1": 483, "symmetry": "B2", "area_percent_of_strongest": "<1", "kinetic_energy_and_motion": "Al 48%, O 45%; stretches Al–O"}, {"frequency_cm-1": 494, "symmetry": "B3", "area_percent_of_strongest": "<1", "kinetic_energy_and_motion": "O 76%, Si 22%; bends SiO₄ groups"}, {"frequency_cm-1": 496, "symmetry": "B1", "area_percent_of_strongest": "<1", "kinetic_energy_and_motion": "Al 46%, O 40%; stretches Al–O"}, {"frequency_cm-1": 503, "symmetry": "A", "area_percent_of_strongest": 5, "kinetic_energy_and_motion": "O 88%; bends SiO₄ groups"}, {"frequency_cm-1": 514, "symmetry": "B2", "area_percent_of_strongest": "<1", "kinetic_energy_and_motion": "O 73%, Al 16%"}, {"frequency_cm-1": 523, "symmetry": "B3", "area_percent_of_strongest": "<1", "kinetic_energy_and_motion": "O 94%"}, {"frequency_cm-1": 525, "symmetry": "B1", "area_percent_of_strongest": "<1", "kinetic_energy_and_motion": "O 82%; bends SiO₄ groups"}, {"frequency_cm-1": 529, "symmetry": "B2", "area_percent_of_strongest": "<1", "kinetic_energy_and_motion": "O 78%, Al 19%; bends SiO₄ groups"}, {"frequency_cm-1": 546, "symmetry": "B1", "area_percent_of_strongest": "<1", "kinetic_energy_and_motion": "O 74%"}, {"frequency_cm-1": 556, "symmetry": "B3", "area_percent_of_strongest": "<1", "kinetic_energy_and_motion": "O 89%; bends SiO₄ groups"}, {"frequency_cm-1": 556, "symmetry": "A", "area_percent_of_strongest": 11, "kinetic_energy_and_motion": "O 83%; shifts OH groups"}, {"frequency_cm-1": 560, "symmetry": "B1", "area_percent_of_strongest": "<1", "kinetic_energy_and_motion": "O 72%, Si 15%"}, {"frequency_cm-1": 569, "symmetry": "B1", "area_percent_of_strongest": "<1", "kinetic_energy_and_motion": "O 90%; stretches Al–O"}, {"frequency_cm-1": 579, "symmetry": "A", "area_percent_of_strongest": 6, "kinetic_energy_and_motion": "O 71%, Si 21%; bends SiO₄ groups"}, {"frequency_cm-1": 583, "symmetry": "A", "area_percent_of_strongest": 5, "kinetic_energy_and_motion": "O 76%, Si 16%; bends SiO₄ groups"}, {"frequency_cm-1": 586, "symmetry": "B3", "area_percent_of_strongest": "<1", "kinetic_energy_and_motion": "O 68%, Al 17%; bends SiO₄ groups"}, {"frequency_cm-1": 599, "symmetry": "B2", "area_percent_of_strongest": "<1", "kinetic_energy_and_motion": "O 71%; bends SiO₄ groups"}, {"frequency_cm-1": 601, "symmetry": "B3", "area_percent_of_strongest": "<1", "kinetic_energy_and_motion": "O 77%; bends SiO₄ groups"}, {"frequency_cm-1": 611, "symmetry": "B2", "area_percent_of_strongest": "<1", "kinetic_energy_and_motion": "O 83%; bends SiO₄ groups"}, {"frequency_cm-1": 613, "symmetry": "B1", "area_percent_of_strongest": "<1", "kinetic_energy_and_motion": "O 74%, Al 19%; bends SiO₄ groups"}, {"frequency_cm-1": 648, "symmetry": "A", "area_percent_of_strongest": "<1", "kinetic_energy_and_motion": "O 61%, Al 36%; shifts OH groups"}, {"frequency_cm-1": 650, "symmetry": "B3", "area_percent_of_strongest": "<1", "kinetic_energy_and_motion": "O 64%, Al 33%; shifts OH groups"}, {"frequency_cm-1": 725, "symmetry": "B1", "area_percent_of_strongest": "<1", "kinetic_energy_and_motion": "Al 54%, O 41%; stretches Al–O"}, {"frequency_cm-1": 731, "symmetry": "B2", "area_percent_of_strongest": "<1", "kinetic_energy_and_motion": "Al 55%, O 40%; stretches Al–O"}, {"frequency_cm-1": 782, "symmetry": "B2", "area_percent_of_strongest": "<1", "kinetic_energy_and_motion": "O 80%, Si 18%; stretches Si–O"}, {"frequency_cm-1": 790, "symmetry": "A", "area_percent_of_strongest": 2, "kinetic_energy_and_motion": "O 72%, Si 28%; stretches Si–O antisymmetrically"}, {"frequency_cm-1": 807, "symmetry": "B3", "area_percent_of_strongest": 1, "kinetic_energy_and_motion": "O 84%; stretches Si–O"}, {"frequency_cm-1": 812, "symmetry": "B1", "area_percent_of_strongest": "<1", "kinetic_energy_and_motion": "O 69%, Si 28%; stretches Si–O"}, {"frequency_cm-1": 858, "symmetry": "A", "area_percent_of_strongest": 44, "kinetic_energy_and_motion": "O 91%; stretches Si–O"}, {"frequency_cm-1": 862, "symmetry": "B1", "area_percent_of_strongest": "<1", "kinetic_energy_and_motion": "O 75%, Si 24%; stretches Si–O"}, {"frequency_cm-1": 873, "symmetry": "B3", "area_percent_of_strongest": 1, "kinetic_energy_and_motion": "O 62%, Si 37%; stretches Si–O antisymmetrically"}, {"frequency_cm-1": 875, "symmetry": "A", "area_percent_of_strongest": "<1", "kinetic_energy_and_motion": "O 59%, Si 40%; stretches Si–O antisymmetrically"}, {"frequency_cm-1": 879, "symmetry": "B2", "area_percent_of_strongest": 2, "kinetic_energy_and_motion": "O 66%, Si 33%; stretches Si–O antisymmetrically"}, {"frequency_cm-1": 890, "symmetry": "B1", "area_percent_of_strongest": 2, "kinetic_energy_and_motion": "O 58%, Si 41%; stretches Si–O antisymmetrically"}, {"frequency_cm-1": 899, "symmetry": "B2", "area_percent_of_strongest": "<1", "kinetic_energy_and_motion": "O 71%, Si 27%; stretches Si–O antisymmetrically"}, {"frequency_cm-1": 902, "symmetry": "B3", "area_percent_of_strongest": 1, "kinetic_energy_and_motion": "O 66%, Si 33%; stretches Si–O antisymmetrically"}, {"frequency_cm-1": 928, "symmetry": "A", "area_percent_of_strongest": 33, "kinetic_energy_and_motion": "O 60%, Si 39%; stretches Si–O antisymmetrically"}, {"frequency_cm-1": 953, "symmetry": "B2", "area_percent_of_strongest": "<1", "kinetic_energy_and_motion": "O 62%, Si 32%; stretches Si–O antisymmetrically"}, {"frequency_cm-1": 963, "symmetry": "B1", "area_percent_of_strongest": "<1", "kinetic_energy_and_motion": "O 61%, Si 34%; stretches Si–O antisymmetrically"}, {"frequency_cm-1": 999, "symmetry": "B3", "area_percent_of_strongest": "<1", "kinetic_energy_and_motion": "O 55%, Si 43%; stretches Si–O antisymmetrically"}, {"frequency_cm-1": 1162, "symmetry": "A", "area_percent_of_strongest": 1, "kinetic_energy_and_motion": "H 95%; turns OH groups"}, {"frequency_cm-1": 1166, "symmetry": "B1", "area_percent_of_strongest": "<1", "kinetic_energy_and_motion": "H 94%; turns OH groups"}, {"frequency_cm-1": 1176, "symmetry": "B3", "area_percent_of_strongest": "<1", "kinetic_energy_and_motion": "H 95%; turns OH groups"}, {"frequency_cm-1": 1183, "symmetry": "B2", "area_percent_of_strongest": "<1", "kinetic_energy_and_motion": "H 91%; turns OH groups"}, {"frequency_cm-1": 1248, "symmetry": "B2", "area_percent_of_strongest": "<1", "kinetic_energy_and_motion": "H 96%; turns OH groups"}, {"frequency_cm-1": 1249, "symmetry": "B1", "area_percent_of_strongest": "<1", "kinetic_energy_and_motion": "H 95%; turns OH groups"}, {"frequency_cm-1": 1250, "symmetry": "B3", "area_percent_of_strongest": "<1", "kinetic_energy_and_motion": "H 95%; turns OH groups"}, {"frequency_cm-1": 1256, "symmetry": "A", "area_percent_of_strongest": "<1", "kinetic_energy_and_motion": "H 95%; turns OH groups"}, {"frequency_cm-1": 2686, "symmetry": "B1", "area_percent_of_strongest": 2, "kinetic_energy_and_motion": "H 93%; stretches O–H"}, {"frequency_cm-1": 2694, "symmetry": "A", "area_percent_of_strongest": 100, "kinetic_energy_and_motion": "H 93%; stretches O–H"}, {"frequency_cm-1": 2696, "symmetry": "B2", "area_percent_of_strongest": 2, "kinetic_energy_and_motion": "H 93%; stretches O–H"}, {"frequency_cm-1": 2720, "symmetry": "B3", "area_percent_of_strongest": 35, "kinetic_energy_and_motion": "H 93%; stretches O–H"}], "optical_modes_by_where_symmetry_allows_them": {"Raman": "27A", "Raman and infrared": "26B1 + 26B2 + 26B3"}, "mean_electronic_permittivity": 2.99}, "ground_state": {"method": "r²SCAN", "program": "dft", "energy_above_hull_meV_per_atom": 0, "magnetic_order": "none"}, "notes_on_the_results": {"notes": ["In the vibration at 2694 cm⁻¹, with the largest move of an atom taken as 0.1 Å, the first-order changes of length include +0.11 Å for O–H (1.02 Å long).", "For the three strongest lines, the sites with at least 15% of the kinetic energy are: H (93%) in the A line at 2694 cm⁻¹; O4 (50%) and O5 (18%) in the A line at 858 cm⁻¹; H (93%) in the B3 line at 2720 cm⁻¹. An element's sites are numbered in the structure's order.", "Polar modes are given at their transverse frequencies, with only the Raman area that is scattered within about 15 cm⁻¹ of those. Their longitudinal and oblique waves scatter at other frequencies, up to 2795 cm⁻¹, and are left out of the lines, the total and the shares."]}, "run_times": {"this_property": ["r²SCAN DFPT Γ-point phonons, permittivity and Born charges with their ground state (36 atoms, 24 k-points, further k-points of its own for the field's response): 73 s on 16 vCPUs (AMD EPYC).", "r²SCAN DFPT Raman tensors and χ⁽²⁾ with their ground state (36 atoms, 18 k-points, 36-point k-mesh for the density and further k-points of its own for the field's response): 47 s on 16 vCPUs (AMD EPYC).", "Together these used 32 vCPU-minutes."]}}